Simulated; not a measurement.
{"formula": "Li2InAlTe4", "space_group": "I-4", "property": "relaxed structure and formation energy", "method": {"name": "r²SCAN+rVV10", "program": "dft", "known_error": "On compounds with a large volume per atom in our tests, it missed measured formation enthalpies by 0.06 eV per atom and volumes by 1.7% on average. Its competing phases and elements may have used any of our builds. Put on one zero, their energies agreed within 0.13 meV per atom in nine of ten, but about one magnetic run in fifty ended in another state."}, "notes": ["A learned potential took the relaxation's first steps, and DFT finished it. No distortion of lower symmetry was looked for, except any that an order of spins or orbitals brings, so the crystal may be unstable against one.", "The values with spin–orbit coupling rest on a further run, with no atom moved. All the others leave it out.", "The hull is built from a list of measured and predicted phases of these elements, in the same method. Most of those were relaxed by a learned potential and then loosely by DFT, which in a few left the potential's cell as it was.", "A label such as Li1 counts that element's sites, in the structure's order.", "The formation energy is relative to bcc Li, fcc In, fcc Al and trigonal Te.", "Our list of phases has no other structure of this formula, so none was compared.", "The gap in r²SCAN+rVV10 is typically 20 to 30% too narrow, by our tests.", "With spin–orbit coupling a gap in r²SCAN+rVV10 is usually too narrow, so it needn't be nearer the real one than the gap without."], "structure": {"cell": {"a": 6.399, "c": 12.169}, "sites": [["Li", "2a", 0, 0, 0], ["Li", "2c", 0, 0.5, 0.25], ["In", "2b", 0, 0, 0.5], ["Al", "2d", 0, 0.5, 0.75], ["Te", "8g", 0.2365, 0.2547, 0.8694]], "relaxed_in": "r²SCAN+rVV10", "before_relaxation": {"source": "a calculated one, made by putting other elements into a structure from the Materials Project or the Crystallography Open Database and relaxing it with the learned potential PET-OMat", "space_group": "I-4", "cell": {"a": 6.465, "c": 12.394}, "sites": [["Li", "2a", 0, 0, 0], ["Li", "2c", 0, 0.5, 0.25], ["In", "2b", 0, 0, 0.5], ["Al", "2d", 0, 0.5, 0.75], ["Te", "8g", 0.236, 0.2553, 0.8692]]}}, "values": {"formation_energy_eV_per_atom": -0.787, "energy_above_hull_meV_per_atom": 0, "cohesive_energy_eV_per_atom": 3.24, "band_gap_eV": 2.12, "gap_is_direct": false, "least_direct_gap_eV": 2.34, "density_g_per_cm3": 4.44, "volume_Å3_per_atom": 31.14, "magnetic_order": "none", "formation_energy_with_spin_orbit_eV_per_atom": -0.78, "band_gap_with_spin_orbit_eV": 1.9, "least_direct_gap_with_spin_orbit_eV": 2.1, "dimensions_of_bonding": 3, "is_polar": false, "nearest_neighbours_Å": {"Al–Te": 2.62, "Li–Te": 2.73, "In–Te": 2.8}, "neighbours": {"Li1": "4 Te at 2.73 Å [LiTe₄ tetrahedron]", "Li2": "4 Te at 2.76 Å [LiTe₄ tetrahedron, angles 106 to 116°]", "In": "4 Te at 2.80 Å [InTe₄ tetrahedron]", "Al": "4 Te at 2.62 Å [AlTe₄ tetrahedron]", "Te": "1 Al at 2.62 Å, 2 Li at 2.73 and 2.76 Å and 1 In at 2.80 Å"}, "lowest_mixture_of_other_formulas": [{"formula": "LiAlTe2", "space_group": "I-42d", "share_of_atoms": 0.5, "formation_energy_eV_per_atom": -0.826, "structure_is_from": "the Materials Project"}, {"formula": "LiInTe2", "space_group": "I-42d", "share_of_atoms": 0.5, "formation_energy_eV_per_atom": -0.746, "structure_is_from": "the Materials Project"}], "energy_above_that_mixture_meV_per_atom": -1}, "notes_on_the_results": {"notes": ["Through its 4 Te, each Li shares corners with 4 Li (Li–Te–Li 107°), 4 In and 4 Al. Through its 4 Te, In shares corners with 8 Li and 4 Al. Through its 4 Te, Al shares corners with 8 Li and 4 In.", "No moments survive from a start with parallel spins.", "The band gap is indirect, from Γ to the zone-boundary point k = (0, 0, 1). The least direct gap lies at Γ. Here k is in the reciprocal axes of the conventional cell."]}, "run_times": {"relaxation_and_ground_state": ["r²SCAN+rVV10 single point, 3 runs (8 atoms): from 5 s (3×3×3 k-mesh) to 10 s (36 k-points, spin-polarised) on 4 vCPUs, summing to 23 s.", "r²SCAN+rVV10 relaxation (8 atoms, 36 k-points, 6 steps): 6 s on 16 vCPUs (AMD EPYC).", "r²SCAN+rVV10 single point with band energies, 2 runs (8 atoms, 36 k-points): 6 s (bands at 16 k-points) and 31 s (bands at 49 k-points) on 4 vCPUs.", "r²SCAN+rVV10+SOC single point with band energies, 2 runs (8 atoms, 3×3×3 k-mesh): 18 s (bands at 8 k-points) and 18 s (with a search for the band edges over many further k-points) on 4 vCPUs (Intel Xeon).", "Together these used 8.0 vCPU-minutes."]}}